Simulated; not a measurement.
{"formula": "TlAgGa2Cl8", "space_group": "R-3", "property": "effective masses", "method": {"name": "r²SCAN+rVV10 without spin–orbit coupling or phonons, as the bare bands' conductivity masses, averaged over each edge's carriers at 300 K", "program": "The DFT code and BoltzTraP2 26.3.1", "known_error": "We have no test on bands as narrow as its holes', whose masses depend strongly on the functional, and whose real carriers often hop as small polarons, while in our tests the electrons' masses of 12 semiconductors were 8% off HSE06's."}, "notes": ["A carrier's mass is the harmonic mean over directions.", "The distance to the next band is the least at one k-point, among the states within 0.1 eV of the edge.", "Spin–orbit coupling on its heavy atoms can change the masses markedly.", "Coordinates of k are in the reciprocal axes of the conventional cell.", "The remaining notes are on the crystal's structure and ground state.", "r²SCAN+rVV10 puts Cu's and Ag's filled d levels too high, so such a compound's gap is typically 1 to 2 eV too narrow, and can close.", "With spin–orbit coupling a gap in r²SCAN+rVV10 is usually too narrow, so it needn't be nearer the real one than the gap without."], "values": {"electron_mass_mₑ": 0.82, "electron_masses_by_direction_mₑ": {"in the ab plane": 0.55, "along c": 27}, "electron_density_of_states_mass_mₑ": 1.5, "effective_density_of_conduction_states_at_300_K_per_cm3": 4.8e+19, "conduction_bottom_at": "zone-boundary point k = (0, 0, 1.5)", "distance_to_the_next_conduction_band_eV": 0.69, "hole_mass_mₑ": 8.5, "hole_masses_by_direction_mₑ": {"in the ab plane": 6.7, "along c": 18}, "hole_density_of_states_mass_mₑ": 12, "effective_density_of_valence_states_at_300_K_per_cm3": 9.8e+20, "valence_top_at": "zone-boundary point k = (0, 0.5, 1)", "distance_to_the_next_valence_band_eV": 0.0}, "structure": {"cell": {"a": 6.299, "c": 26.691}, "sites": [["Tl", "3a", 0, 0, 0], ["Ag", "3b", 0, 0, 0.5], ["Ga", "6c", 0, 0, 0.2517], ["Cl", "6c", 0, 0, 0.3333], ["Cl", "18f", -0.0081, 0.3494, 0.4404]], "relaxed_in": "r²SCAN+rVV10", "starting_structure": "a calculated one from the Alexandria database"}, "ground_state": {"method": "r²SCAN+rVV10", "program": "dft", "energy_above_hull_meV_per_atom": 0, "magnetic_order": "none"}, "run_times": {"this_property": ["r²SCAN+rVV10 single point with band energies, 5 runs (12 atoms, 32 k-points): from 8 s (bands at 35 k-points) to 27 s (bands at 320 k-points) on 16 vCPUs (Intel Xeon), summing to 72 s.", "r²SCAN+rVV10 single point with band energies (12 atoms, 32 k-points, bands at 1 k-point): 9 s on 4 vCPUs (Intel Xeon).", "BoltzTraP2, band interpolation and Boltzmann transport (12 atoms, 3 bands, 524 irreducible k-points): 4 s on 4 vCPUs (AMD EPYC).", "Together these used 20 vCPU-minutes."]}}